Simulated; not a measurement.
{"film": "amorphous In–Zn oxide (In:Zn = 5:1)", "defect": "an oxygen vacancy", "method": "Plane-wave PAW DFT in VASP 6.6.1, with the potentials In_d, Ga_d_GW, Zn, O and H, at 450 eV, in a periodic amorphous cell of about 72 metal atoms, made self-consistent at the one k-point (¼, ¼, ¼). Each run begins with a rough one in PBEsol, which in a charged cell gives a BRMIX warning, as it starts from neutral atoms. Every run is a single point at a structure that r²SCAN relaxed in our DFT code, in a cell that a learned potential had quenched. A defect's structure is a minimum from a search about one site. It needn't be the lowest there, nor its charge the stable one. The cell has one defect for about 100 O, and a uniform background cancels any charge. Its O are matched to the perfect film's by the least movement, which also names any vacant site, and a distance from the defect is from the nearest of that site and its H. r²SCAN and LAK are meta-GGAs, and HSE06 is a screened hybrid. A quadrupole coupling, as NMR sees it, is C_Q = eQV_zz/h, where V_zz is the largest principal value in size of the electric field gradient at the nucleus, with the atoms at rest and no spin. η is that tensor's asymmetry, from 0 to 1, and near 1 the sign of C_Q means little. Q is 2.85783 for ²H, −25.58 for ¹⁷O, 772 for ¹¹⁵In, 107 for ⁷¹Ga and 122 for ⁶⁷Zn, in mb (Pyykkö, Mol. Phys. 116, 1328, 2018), the last good to 8%. The cores are frozen, so their polarisation is left out. The atoms described are any H, any hydroxyl's O, the nearest metal to any H on metal and, where electrons are trapped, the nearby metal or pair of metals whose spheres gain most s electrons in r²SCAN. Beside an H, those must also match the metals that hold the electrons in our DFT code. If that leaves no O or no metal, the most changed one is added, which is that within 4 Å whose 1s level the defect moves most, up or down. In, Ga and Zn count as bonded to O within 2.65, 2.35 and 2.5 Å, and to H within 2.45, 2.2 and 2.25, and H to O within 1.3.", "film's_making": "The film is modelled by 7 cubic, periodic and stoichiometric cells of 174 atoms, with no surface and no hydrogen of their own. A learned potential cooled each from a melt, at 30 K/ps from 1,900 to 700 K, at no pressure. Most compositions were cooled more slowly, but those like this one then tend to crystallise. 1 more of this film's cells was dropped for beginning to crystallise. r²SCAN relaxed the cells to zero pressure, though a cube keeps a shear stress of about 1 GPa, and aged them: it put a vacancy (neutral, and +2) or a proton at each O, or a hydride beside each metal atom, relaxed, undid that and relaxed again, and kept any form that was over 0.04 eV lower with no O–O or metal–metal bond. A wider search can still find lower ones. A sputtered or ALD film isn't made so, and its structure may differ.", "known_errors": "Against PySCF's r²SCAN with all electrons in 11 small molecules, the gradients at In, Ga and Zn were on average 10 to 12% too small with the usual potentials, and 2 to 4% with semicore ones, which free the next s and p shells. With either they were about 4% too small at O, and 3% too large at H. In four cells of amorphous InGaZnO₄, semicore potentials raised In's by 10%, Ga's by 9% and Zn's by 4%. No value here is corrected for that. In five defects' cells with the usual potentials, a cutoff of 600 eV or four k-points moved an element's in r²SCAN by under 1% on average. No larger cell was tried, and no second code has repeated a film.", "lab_check": "Against seven measured couplings of Zn, Ga and O in crystalline oxides and hydroxides, r²SCAN's median miss was 20%, which misses our bar of 15%, LAK's 20% and HSE06's 18%. r²SCAN's were 20 to 26% too small at three Ga, 43% at the one Zn, and up to 17% too large at three O. With semicore potentials, which we tried afterwards, its median miss was 18%. We found none at In or H, or in a film.", "series": "Quadrupole couplings: oxygen vacancies in amorphous In–Zn oxide (In:Zn = 5:1)", "cell": {"name": "cell 7, site 89", "atoms_with_no_defect": "In60 Zn12 O102", "side_Å": 13.26, "film's_density_g/cm³": 6.63}, "charge": "+2", "metals_about_the_vacant_site_in_the_perfect_film": "In4", "atoms_within_4_Å_of_the_defect_or_described_below,_by_their_numbers_in_this_cell,_xyz_in_Å": "the vacant site: 0.00 0.00 0.00; In 4: 1.68 0.64 0.24; O 127: -1.56 0.46 -1.02; O 148: 1.32 -0.04 -1.64; O 117: 0.82 0.45 2.12; In 18: -0.64 -1.39 -1.85; O 110: 0.78 2.74 0.00; In 17: -1.53 2.46 0.12; In 30: -1.26 0.35 2.65; O 153: -2.18 -1.21 1.61; O 144: 2.63 -1.30 0.87; Zn 63: -3.22 -0.41 -0.03; O 87: -2.42 -2.16 -0.80; O 120: 0.39 -2.86 1.83; O 157: -1.08 2.40 2.20; O 83: -0.02 -3.38 -0.90; Zn 70: 1.13 1.28 -3.13; In 8: -1.45 -3.19 0.73; In 55: 1.76 -3.13 0.21; In 29: 1.59 -1.50 2.92; In 52: 1.02 2.99 2.12; O 103: 3.66 1.23 0.31; O 143: 0.78 -1.86 -3.36; O 151: -3.58 1.51 0.58; In 25: -2.42 1.43 -2.76", "nuclei": [{"nucleus": "¹⁷O of atom 148", "is": "the most changed O within 4 Å", "neighbours_(and_how_many_O_each_metal_has)": "Zn at 2.00 Å (4 O), In at 2.03 Å (5 O), In at 2.23 Å (6 O), In at 2.39 Å (6 O)", "from_the_defect_Å": 2.11, "in_the_perfect_film": "Zn at 1.93 Å (4 O), In at 2.12 Å (6 O), In at 2.15 Å (6 O), Zn at 2.16 Å (5 O)", "moved_from_there_Å": 1.53, "in_the_perfect_film_in_r²SCAN": {"C_Q_MHz": 1.07, "η": 0.41}, "C_Q_MHz": {"r²SCAN": -1.65, "LAK": -1.52, "HSE06": -1.78}, "η": {"r²SCAN": 0.19, "LAK": 0.16, "HSE06": 0.18}}, {"nucleus": "¹¹⁵In of atom 18", "is": "the most changed metal within 4 Å", "neighbours": "O at 2.13, 2.20, 2.23, 2.23, 2.28 and 2.39 Å; nearest metal Zn at 2.87 Å", "from_the_defect_Å": 2.4, "in_the_perfect_film": "O at 2.11, 2.13, 2.15, 2.25, 2.29 and 2.38 Å; nearest metal Zn at 2.91 Å", "moved_from_there_Å": 0.27, "in_the_perfect_film_in_r²SCAN": {"C_Q_MHz": -218, "η": 0.24}, "C_Q_MHz": {"r²SCAN": -222, "LAK": -221, "HSE06": -237}, "η": {"r²SCAN": 0.44, "LAK": 0.44, "HSE06": 0.43}}], "other_atoms_within_4_Å": {"columns": "the atom (and its neighbours), its distance from the defect in Å, C_Q in MHz in the perfect film in r²SCAN, the same here in r²SCAN, LAK and HSE06, and η here in r²SCAN", "rows": ["In 4 (5 O, was 6 O) 1.81 -252 -197 -196 -209 0.80", "O 127 (In3Zn) 1.92 -2.32 3.14 3.03 3.29 0.58", "O 117 (In4) 2.32 4.49 -3.23 -3.01 -3.44 0.33", "O 110 (In4) 2.84 1.99 -2.49 -2.35 -2.61 0.66", "In 17 (6 O, was 5 O) 2.90 -266 -236 -234 -247 0.12", "In 30 (5 O, was 6 O) 2.96 160 163 163 173 0.81", "O 153 (In3Zn) 2.97 1.40 -2.82 -2.71 -2.94 0.51", "O 144 (In4, was In3) 3.06 3.78 -2.34 -2.23 -2.47 0.56", "Zn 63 (5 O) 3.25 -22.4 18.6 19.2 18.7 0.49", "O 87 (In3Zn) 3.34 2.92 2.88 2.77 3.03 0.41", "O 120 (In4) 3.42 -3.29 3.14 2.85 3.40 0.77", "O 157 (In3, was In2Zn) 3.43 -3.31 3.78 3.61 3.93 0.78", "O 83 (In4) 3.50 -1.26 -1.77 -1.83 -1.77 0.74", "Zn 70 (4 O) 3.56 28.6 12.7 13.0 13.2 0.81", "In 8 (6 O) 3.58 -147 -206 -204 -216 0.84", "In 55 (5 O) 3.60 199 -114 -112 -121 0.63", "In 29 (6 O, was 5 O) 3.65 -207 -252 -251 -267 0.62", "In 52 (5 O, was 4 O) 3.81 307 237 234 255 0.73", "O 103 (In3Zn) 3.87 1.48 2.00 1.92 2.03 0.53", "O 143 (In2Zn2) 3.92 2.27 2.67 2.55 2.83 0.58", "O 151 (In2Zn2, was InZn2) 3.92 -2.84 -2.01 -1.94 -2.20 0.69", "In 25 (5 O) 3.94 252 -273 -272 -291 0.61"]}, "run_times": ["r²SCAN ground state, with core levels and field gradients, in VASP, 2 runs (173 to 174 atoms): 468 to 519 s each on 16 vCPUs (Intel Xeon).", "LAK ground state, with core levels and field gradients, in VASP (173 atoms): 1,002 s on 16 vCPUs (AMD EPYC).", "HSE06 ground state, with core levels and field gradients, in VASP (173 atoms): 2,799 s on 16 vCPUs (AMD EPYC)."]}